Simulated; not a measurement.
{"formula": "NaTi2O4", "space_group": "Pnma", "property": "optical response and colour of a metal", "method": {"name": "r²SCAN+U (U = 1.4 eV on Ti)", "program": "dft", "known_error": "In our tests on 21 metals, its reflectance near 633 nm missed the measured one by 4 percentage points in the median, but by 19 to 28 in copper, TiN and AuAl₂, and in an earlier test by 38 in VN."}, "notes": ["The spectrum is that of independent particles, without local fields or spin–orbit coupling. The free electrons' damping isn't calculated, but taken as 0.1 eV. The transitions between bands are smeared by 0.1 eV, and their lifetimes, which would smooth peaks and dips, are left out.", "A reflectance is a flat surface's at normal incidence, and the colour is that of its mirror reflection in daylight. They and ε are means over polarisations. The film is free-standing and has that mean ε, and the sunlight is AM1.5G. The sphere is far smaller than the wavelength, and a value for a range is a mean over photon energy. The dip is the lowest clear local minimum from 390 to 750 nm, and its place is only rough.", "The lowest plasmon is taken as the first energy at which ε₁ rises through zero with an ε₂ under 2, or under 5 if that zero is sharp. The strongest peak of energy loss can lie far higher.", "The remaining notes are on the crystal's structure and ground state.", "A real form can lie above another if it is made at high pressure or temperature. DFT can also misrank two forms, as r²SCAN puts rutile above anatase, and hcp Co above bcc.", "r²SCAN+U can choose the wrong magnetic order, or give one to a crystal that really has none.", "A U can give moments to a compound with one d electron that really has none, as it does the metal SrVO₃, and VO₂, whose ions really pair."], "caution": "Some of these results are doubtful; see the notes after them.", "structure": {"cell": {"a": 9.263, "b": 2.957, "c": 10.755}, "sites": [["Na", "4c", 0.2442, 0.25, 0.1519], ["Ti", "4c", 0.0665, 0.25, 0.3894], ["Ti", "4c", 0.0808, 0.25, 0.8953], ["O", "4c", 0.0792, 0.25, 0.5697], ["O", "4c", 0.2888, 0.25, 0.8486], ["O", "4c", 0.3878, 0.25, 0.5215], ["O", "4c", 0.4797, 0.25, 0.2806]], "relaxed_in": "r²SCAN+U (U = 1.4 eV on Ti)", "starting_structure": "a measured one from the Crystallography Open Database"}, "values": {"unscreened_plasma_energy_of_free_electrons_eV": 1.66, "least_unscreened_plasma_energy_over_polarisations_eV": 0.19, "polarisation_of_plasmon_and_onset": "along b", "lowest_plasmon_eV": 1.24, "interband_onset_eV": 0.93, "width_of_clear_window_above_plasmon_eV": 0.0, "reflectance_percent": {"450 nm": 15, "550 nm": 12, "633 nm": 11, "650 nm": 11}, "permittivity_at_633_nm": {"ε1": 4.0, "ε2": 0.72}, "dip_in_reflectance": {"wavelength_nm": 630, "reflectance_percent": 11}, "interband_ε2": {"0.5 eV": 0.14, "0.75 eV": 0.64, "1 eV": 1.1, "1.25 eV": 1.1, "1.5 eV": 1.1, "2 eV": 0.64, "3 eV": 0.35, "5 eV": 6.7}, "colour_CIELAB": {"L*": 41, "a*": 0, "b*": -6, "C*": 6}, "sunlight_absorbed_by_an_opaque_piece_percent": 82, "daylight_through_a_10_nm_film_percent": 92, "width_of_hyperbolic_range_eV": 0.73, "absorption_of_a_small_sphere_in_water_um2_per_um3": {"400 to 700 nm": 1.7, "700 to 1350 nm": 7.3}, "mean_interband_ε2_from_800_to_2500_nm": 0.86}, "ground_state": {"method": "r²SCAN+U", "program": "dft", "energy_above_hull_meV_per_atom": 7, "magnetic_order": "ferromagnetic", "kind_of_order_is_decided_in_this_method": false}, "notes_on_the_results": {"notes": ["The free electrons' plasma energy is 1.66 eV (0.2 along a, 2.9 along b and 0.2 along c). The plasmon is given for light polarised along b, where the crystal conducts best. With the transitions between bands, the lowest plasmon lies at 1.24 eV, where that polarisation's ε₁ rises through zero and ε₂, with the free electrons' part, is 1.8. By axis, the lowest plasmons are: none under 8 eV along a, 1.24 eV along b and none under 8 eV along c.", "Up to 8 eV, the mean ε₂ of the transitions between bands has local peaks of 1.2 at 1.2 eV and 6.7 at 5.1 eV. For light polarised along b, the ε₂ of the transitions between bands first reaches 1 at 0.93 eV. It is over 1 at the plasmon, so no clear window, in which it would stay under 1, opens there.", "At 633 nm, depending on the polarisation, it reflects 14% along a, 5% along b and 15% along c, a contrast of 10 points.", "Between 0.5 and 5 eV, a small sphere of it in water absorbs with its most prominent peak at 0.95 eV, where its cross-section for each volume is 18 μm² per μm³ and ε is −3.3 + 2.0i for the polarisation that absorbs most. By 5 eV that cross-section has risen further, to 23. The sphere's plasmon needs ε₁ near −3.5 and a small ε₂.", "From 0.3 eV, the lowest energy that is looked at, to 1.03 eV the crystal is hyperbolic: ε₁ is negative for one polarisation and positive for another, and in both larger in size than ε₂. The loss matters least at 0.53 eV, where ε is 5.0 + 0.12i along a, −23 + 5.5i along b and 4.9 + 0.14i along c. Its upper end is set by the negative ε₁, and just beyond it ε is −1.9 + 1.9i along b.", "These are the figures of the magnetic order that is given, and can change much with that order. The plasma energy and colour can be far off if the moments are false. Its free electrons move almost only along one direction. Such a metal often opens a gap by a Peierls distortion, which needs a larger cell or less symmetry than the relaxation allows.", "The remaining notes are on the crystal's structure and ground state.", "The crystal lies 7 meV per atom above another structure of this formula, one from the Materials Project in space group P2_1/c, which starts out like this one and relaxes to a lower minimum.", "The magnetic order is undecided, since the lowest states are too close to rank with confidence.", "The ground state's Fermi level lies about 1.0 eV above a gap of about 2.3 eV, with 4 electrons between them for every 28 atoms.", "The crystal comes out as a metal with its U, which suits insulators: a U favours moments, and an order of charges or orbitals that would open a gap can be missed."]}, "run_times": {"this_property": ["r²SCAN+U single point with independent-particle optics (28 atoms, 336 k-points, 138 empty bands, spin-polarised): 3.5 h on 16 vCPUs (AMD EPYC)."]}}